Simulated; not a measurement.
{"formula": "InAl2SnS6", "space_group": "C2/c", "property": "electric field gradients and quadrupole couplings", "method": {"name": "r²SCAN", "program": "dft", "known_error": "In our tests on 74 crystals, 83 quadrupole couplings of various elements lay typically 10% from the measured ones, and within 25% four times in five, though small ones can be far off."}, "notes": ["The gradients are for atoms at rest. Vzz is the tensor's principal value of largest size. A coupling is the size of eQVzz/h, for the isotope's tabulated quadrupole moment Q (Stone, IAEA, INDC(NDS)-0833, 2021). A site's number counts its element's sites in the structure's order.", "Spin–orbit coupling is left out, which can move the gradients at and beside In and Sn. In our tests it moved some heavy elements' by next to nothing, and Bi's in Bi₂Se₃ by over half."], "caution": "Some of these results are doubtful; see the notes after them.", "structure": {"cell": {"a": 12.193, "b": 11.488, "c": 6.459, "beta": 102.06}, "sites": [["In", "4e", 0, 0.2204, 0.25], ["Al", "8f", 0.1887, 0.0876, 0.8016], ["Sn", "4e", 0, 0.6012, 0.25], ["S", "8f", 0.1206, 0.4055, 0.1427], ["S", "8f", 0.1301, 0.2489, 0.6152], ["S", "8f", 0.1344, 0.0748, 0.1143]], "relaxed_in": "r²SCAN", "starting_structure": "a calculated one from the Alexandria database"}, "values": {"sites": {"In": {"Vzz_1e21_V_per_m2": -8.88, "asymmetry": 0.28, "isotope": "115In", "quadrupole_coupling_size_MHz": 166, "highest_NQR_line_MHz": 27.4}, "Al": {"Vzz_1e21_V_per_m2": -0.54, "asymmetry": 0.91, "Vzz_axis": "at 16° to its shortest bond (to S)", "isotope": "27Al", "quadrupole_coupling_size_MHz": 1.91, "highest_NQR_line_MHz": 0.513}, "Sn": {"Vzz_1e21_V_per_m2": -2.87, "asymmetry": 0.42}, "S1": {"Vzz_1e21_V_per_m2": 4.54, "asymmetry": 0.2, "isotope": "33S", "quadrupole_coupling_size_MHz": 7.62, "highest_NQR_line_MHz": 3.84}, "S2": {"Vzz_1e21_V_per_m2": -10.1, "asymmetry": 0.24, "isotope": "33S", "quadrupole_coupling_size_MHz": 16.9, "highest_NQR_line_MHz": 8.55}, "S3": {"Vzz_1e21_V_per_m2": -11.8, "asymmetry": 0.13, "isotope": "33S", "quadrupole_coupling_size_MHz": 19.8, "highest_NQR_line_MHz": 9.91}}}, "ground_state": {"method": "r²SCAN", "program": "dft", "energy_above_hull_meV_per_atom": 77, "magnetic_order": "none"}, "notes_on_the_results": {"notes": ["By Löwdin's projections, Al's p orbital along the axis of Vzz holds 0.53 electrons, and the two across it 0.53 each on average. These counts move charge from anions to cations, so they compare only between sites with like neighbours, and to about 0.03 electron. In our tests an imbalance of under 0.2 electron followed the gradient poorly.", "At In, Sn, S1, S2 and S3, a coarser mesh of k-points may change the gradient by up to a quarter, or by 0.04 × 10²¹ V/m² where it is small.", "Where the asymmetry is near 1, Vzz's sign and axis say little."]}, "run_times": {"this_property": ["r²SCAN single point with electric field gradients, 2 runs (20 atoms): 18 s (224 k-points) and 26 s (500 k-points) on 16 vCPUs (AMD EPYC).", "r²SCAN single point (20 atoms, 224 k-points): 21 s on 16 vCPUs (AMD EPYC).", "Together these used 17 vCPU-minutes."]}}